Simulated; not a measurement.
{"formula": "Ca2Ni2Sn", "space_group": "Immm", "property": "Mössbauer parameters", "of": {"nucleus": "119Sn"}, "method": {"name": "r²SCAN", "program": "dft", "known_error": "In our tests its isomer shifts missed 27 measured ones by 0.12 mm/s on average, and its splittings were typically a quarter off, and too large for tin(II)."}, "notes": ["The parameters are for atoms at rest. Velocities are for the γ ray of 23.87 keV. The splitting has the sign of eQVzz, for the excited level's tabulated quadrupole moment Q of −132 mb (Stone, IAEA, INDC(NDS)-0833, 2021).", "The isomer shift is against CaSnO₃ or SnO₂, from the density at the nucleus by a straight line that is fitted to the measured shifts of 27 sites. How well it ranks similar crystals hasn't been tested.", "Spin–orbit coupling is left out, which can move the gradients at and beside Sn. In our tests it moved some heavy elements' by next to nothing, and Bi's in Bi₂Se₃ by over half."], "caution": "The crystal's structure or ground state is in some doubt; see the notes after the results.", "structure": {"cell": {"a": 4.232, "b": 5.463, "c": 8.931}, "sites": [["Ca", "4i", 0, 0, 0.3001], ["Ni", "4g", 0, 0.2768, 0], ["Sn", "2b", 0, 0.5, 0.5]], "relaxed_in": "r²SCAN", "starting_structure": "a calculated one from the Alexandria database"}, "values": {"sites": {"Sn": {"isomer_shift_mm_per_s": 1.71, "quadrupole_splitting_mm_per_s": 0.5, "Vzz_1e21_V_per_m2": -5.7, "asymmetry": 0.62, "Vzz_axis": "along a"}}}, "ground_state": {"method": "r²SCAN", "program": "dft", "energy_above_hull_meV_per_atom": 103, "magnetic_order": "none"}, "notes_on_the_results": {"notes": ["By Löwdin's projections, Sn's valence shell holds 1.43 s and 3.40 p electrons, of which the p orbital along the axis of Vzz holds 1.12 electrons, and the two across it 1.14 each on average. These counts move charge from anions to cations, so they compare only between sites with like neighbours, and to about 0.03 electron. In our tests an imbalance of under 0.2 electron followed the gradient poorly. In a few test crystals an s electron was worth about +3.6 mm/s of shift, and a p electron −0.4.", "The remaining notes are on the crystal's structure and ground state.", "Another structure of this formula, one from Alexandria in space group C2/c, lies 9 meV per atom below the crystal."]}, "run_times": {"this_property": ["r²SCAN single point with electric field gradients (5 atoms, 3,645 k-points): 11 s on 16 vCPUs (AMD EPYC).", "r²SCAN single point with electric field gradients (5 atoms, 1,944 k-points): 55 s on 4 vCPUs (Intel Xeon).", "r²SCAN single point (5 atoms, 864 k-points): 16 s on 4 vCPUs (AMD EPYC).", "Together these used 7.7 vCPU-minutes."]}}